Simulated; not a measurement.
{"formula": "La2Zn2Sn", "space_group": "P4/mbm", "property": "orbital make-up of the electronic states", "method": {"name": "r²SCAN, with Löwdin's projections of the states", "program": "our DFT code", "known_error": "In our tests on 61 crystals, our DFT code and VASP agreed within 0.05 eV on a centre and 1 point on a share nine times in ten, but another choice of orbitals often changes a share by 10 to 60% of itself, and typically moves a centre by 0.1 eV, or by 0.3 for an early metal's d and 0.7 for a metal's p."}, "notes": ["Our DFT code projects the states on free atoms' orbitals, made orthogonal by Löwdin's method, and our own script averages over energy, so counts and shares are approximate.", "A shell's centre is the mean energy of the middle 80% of its filled states, over all its element's atoms, and its marks are the means around their 10% and 90% points. Its count includes its share of the bonds, so a formally empty shell has one too.", "In our tests against measurement (in arXiv:1505.05245 and arXiv:2007.11150), r²SCAN put the d states of Zn and Cd 1.6 to 3.2 eV too high.", "Energies are from the Fermi level, and states are counted down to −12 eV, or −17 for La 5d, Zn 3d, Sn 5s and Sn 5p. A shell may have gaps between its marks, so its centre is a mean and needn't be a level. Weight in a distant band can pull a mark far out, and the centre too.", "Densities of states are of both spins, and are converged to about 5%, except beside narrow peaks and in dips. Those at the Fermi level are averaged over about 0.1 eV, so beside a steep edge they take in its tail.", "The rest of the states lies in shells that aren't named, such as most elements' outer s, or in no orbital, as between the atoms. Most metals' empty p shells aren't projected on, so their neighbours' counts and shares take in part of that weight.", "The d shell of La is wide enough to take in part of the neighbours' states, so its weight in the filled states and at the Fermi level can be too high.", "The f shell of La is empty in the free atom, so its count is mixed in from other states, and its weight in the filled states and at the Fermi level depends much on the projection.", "These states are calculated without spin–orbit coupling, which would split Sn 5p."], "structure": {"cell": {"a": 7.333, "c": 4.773}, "sites": [["La", "4g", 0.1748, 0.6748, 0], ["Zn", "4h", 0.3789, 0.8789, 0.5], ["Sn", "2b", 0, 0, 0.5]], "relaxed_in": "r²SCAN", "starting_structure": "a calculated one from the Alexandria database"}, "values": {"filled_shells": {"La 5d": {"electrons_per_atom": 2.5, "centre_eV": -1.73, "lower_mark_eV": -5.7, "upper_mark_eV": -0.3}, "La 4f": {"electrons_per_atom": 0.1, "centre_eV": -1.25, "lower_mark_eV": -4.5, "upper_mark_eV": -0.2}, "Zn 3d": {"electrons_per_atom": 9.9, "centre_eV": -7.42, "lower_mark_eV": -7.8, "upper_mark_eV": -7.2}, "Sn 5s": {"electrons_per_atom": 1.5, "centre_eV": -7.5, "lower_mark_eV": -8.4, "upper_mark_eV": -3.9}, "Sn 5p": {"electrons_per_atom": 3.3, "centre_eV": -2.27, "lower_mark_eV": -4.8, "upper_mark_eV": -0.9}}, "states_at_the_fermi_level_per_eV_per_atom": 0.51, "mean_states_per_eV_per_atom_in_ranges_from_the_fermi_level": {"−1.5 to 0 eV": 0.68, "−0.3 to 0 eV": 0.52, "0 to 0.3 eV": 0.77, "0 to 1.5 eV": 0.73}, "shares_at_the_fermi_level_percent": {"La 5d": 61, "Sn 5p": 6, "La 4f": 6, "Sn 5s": 1, "Zn 3d": 1, "the rest": 25}, "states_at_the_fermi_level_per_eV_per_atom_of_its_element": {"La 5d": 0.77, "La 4f": 0.078, "Zn 3d": 0.008, "Sn 5s": 0.032, "Sn 5p": 0.16}}, "ground_state": {"method": "r²SCAN", "program": "our DFT code", "energy_above_hull_meV_per_atom": 77, "magnetic_order": "none"}, "notes_on_the_results": {"notes": ["Within 1.5 eV of the Fermi level the density of states, per eV and atom and averaged over about 0.1 eV, is highest (1.06) at +1.35 eV. Within 1.5 eV of the Fermi level it is lowest (0.46) at −0.10 eV."]}, "run_times": {"this_property": ["Our DFT code, r²SCAN single point with density of states (10 atoms, 200 k-points, 1,134-point k-mesh for the density of states): 11 s on 16 vCPUs (AMD EPYC)."]}}